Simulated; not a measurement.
{"formula": "Na2GaBSe4", "space_group": "I-4", "property": "relaxed structure and formation energy", "method": {"name": "r²SCAN", "program": "dft", "known_error": "On compounds other than oxides and halides in our tests, it missed measured formation enthalpies by 0.06 eV per atom and volumes by 1.6% on average. Its competing phases and elements may have used any of our builds. Put on one zero, their energies agreed within 0.13 meV per atom in nine of ten, but about one magnetic run in fifty ended in another state."}, "notes": ["A learned potential took the relaxation's first steps, and DFT finished it. No distortion of lower symmetry was looked for, except any that an order of spins or orbitals brings, so the crystal may be unstable against one.", "The hull is built from a list of measured and predicted phases of these elements, in the same method. Most of those were relaxed by a learned potential and then loosely by DFT, which in a few left the potential's cell as it was.", "A label such as Na1 counts that element's sites, in the structure's order.", "Our list of phases has no other structure of this formula, so none was compared.", "The gap in r²SCAN is typically 20 to 30% too narrow, by our tests."], "structure": {"cell": {"a": 6.465, "c": 8.833}, "sites": [["Na", "2a", 0, 0, 0], ["Na", "2c", 0, 0.5, 0.25], ["Ga", "2b", 0, 0, 0.5], ["B", "2d", 0, 0.5, 0.75], ["Se", "8g", 0.1695, 0.2805, 0.6312]], "relaxed_in": "r²SCAN", "before_relaxation": {"source": "a calculated one from the Alexandria database", "space_group": "I-4", "cell": {"a": 6.509, "c": 8.974}, "sites": [["Na", "2a", 0, 0, 0], ["Na", "2c", 0, 0.5, 0.25], ["Ga", "2b", 0, 0, 0.5], ["B", "2d", 0, 0.5, 0.75], ["Se", "8g", 0.17, 0.2812, 0.6329]]}}, "values": {"formation_energy_eV_per_atom": -0.811, "energy_above_hull_meV_per_atom": 39, "cohesive_energy_eV_per_atom": 3.47, "band_gap_eV": 2.72, "gap_is_direct": true, "least_direct_gap_eV": 2.72, "density_g_per_cm3": 3.98, "volume_Å3_per_atom": 23.08, "magnetic_order": "none", "dimensions_of_bonding": 3, "is_polar": false, "nearest_neighbours_Å": {"B–Se": 2.08, "Ga–Se": 2.42, "Na–Se": 2.81}, "neighbours": {"Na1": "4 Se at 2.81 Å [NaSe₄, with angles of 100 and 131°]", "Na2": "4 Se at 2.99 Å [NaSe₄, with angles of 97 and 139°]", "Ga": "4 Se at 2.42 Å [GaSe₄ tetrahedron, angles 103 to 123°]", "B": "4 Se at 2.08 Å", "Se": "1 B at 2.08 Å, 1 Ga at 2.42 Å (B–Se–Ga 121°) and 2 Na at 2.81 and 2.99 Å"}, "shortest_distances_of_other_pairs_Å": {"Na–Na": 3.91, "Na–Ga": 3.91}, "lowest_mixture_of_other_formulas": [{"formula": "Na3B5Se9", "space_group": "I4_1/acd", "share_of_atoms": 0.425, "formation_energy_eV_per_atom": -0.562, "structure_is_from": "the Materials Project"}, {"formula": "NaGaSe2", "space_group": "I-42d", "share_of_atoms": 0.3, "formation_energy_eV_per_atom": -1.017, "structure_is_by_analogy": true}, {"formula": "Na4Ga2Se5", "space_group": "P2_1/c", "share_of_atoms": 0.275, "formation_energy_eV_per_atom": -1.114, "structure_is_by_analogy": true}], "energy_above_that_mixture_meV_per_atom": 39}, "notes_on_the_results": {"notes": ["Through its 4 Se, each Na shares corners with 4 Na (Na–Se–Na 85°), 4 Ga and 4 B. Through its 4 Se, Ga shares corners with 8 Na and 4 B. Through its 4 Se, B shares corners with 8 Na and 4 Ga.", "The formation energy is relative to bcc Na, α-Ga, α-rhombohedral B and trigonal Se.", "No moments survive from a start with parallel spins.", "The band gap is direct, at Γ."]}, "run_times": {"relaxation_and_ground_state": ["The learned potential PET-MAD, first guess at the structure, which DFT may not use (8 atoms): 13 s on 4 vCPUs (AMD EPYC).", "r²SCAN single point, 2 runs (8 atoms): 18 s (192 k-points) and 29 s (4×4×4 k-mesh, spin-polarised) on 4 vCPUs (Intel Xeon).", "r²SCAN relaxation (8 atoms, 4×4×4 k-mesh, 4 steps): 14 s on 4 vCPUs (Intel Xeon).", "r²SCAN single point with band energies, 2 runs (8 atoms, 4×4×4 k-mesh): 4 s (bands at 3 k-points) and 24 s (bands at 75 k-points) on 4 vCPUs.", "Together these used 6.8 vCPU-minutes."]}}